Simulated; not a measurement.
{"formula": "Hf9Mo4Ni", "space_group": "P6_3/mmc", "property": "relaxed structure and formation energy", "method": {"name": "r²SCAN", "program": "dft", "known_error": "On alloys and other crystals with few anions or none in our tests, it missed measured formation enthalpies by 0.05 eV per atom and volumes by 1.5% on average. Its competing phases and elements may have used any of our builds. Put on one zero, their energies agreed within 0.13 meV per atom in nine of ten, but about one magnetic run in fifty ended in another state."}, "notes": ["A learned potential took the relaxation's first steps, and DFT finished it. No distortion of lower symmetry was looked for, except any that an order of spins or orbitals brings, so the crystal may be unstable against one.", "The values with spin–orbit coupling rest on a further run, with no atom moved. All the others leave it out.", "The hull is built from a list of measured and predicted phases of these elements, in the same method. Most of those were relaxed by a learned potential and then loosely by DFT, which in a few left the potential's cell as it was.", "In our tests the cohesive energies of 22 transition metals missed by 0.4 eV per atom on average, and a compound carries its elements' errors in proportion.", "The states at the Fermi level are averaged over about 0.1 eV.", "A label such as Hf1 counts that element's sites, in the structure's order.", "The formation energy is relative to hcp Hf, bcc Mo and ferromagnetic fcc Ni.", "Our list of phases has no other structure of this formula, so none was compared."], "values": {"formation_energy_eV_per_atom": -0.181, "energy_above_hull_meV_per_atom": 0, "cohesive_energy_eV_per_atom": 6.21, "band_gap_eV": 0.0, "states_at_fermi_level_per_eV_per_atom": 0.86, "unenhanced_sommerfeld_coefficient_mJ_per_K2_per_mol_of_atoms": 2.03, "density_g_per_cm3": 12.43, "volume_Å3_per_atom": 19.55, "magnetic_order": "none", "formation_energy_with_spin_orbit_eV_per_atom": -0.187, "band_gap_with_spin_orbit_eV": 0.0, "states_at_fermi_level_with_spin_orbit_per_eV_per_atom": 0.83, "dimensions_of_bonding": 3, "is_polar": false, "nearest_neighbours_Å": {"Hf–Ni": 2.57, "Mo–Mo": 2.69, "Hf–Mo": 2.9}, "neighbours": {"Hf1": "2 Mo at 2.90 Å, 1 Ni at 3.13 Å and 10 Hf (4 at 3.19, 4 at 3.23 and 2 at 3.24 Å)", "Hf2": "1 Ni at 2.57 Å, 4 Mo (1 at 2.91, 1 at 3.05 and 2 at 3.07 Å) and 9 Hf at 3.16 to 3.45 Å", "Mo1": "6 Mo at 2.69 Å and 6 Hf at 3.05 Å [icosahedron]", "Mo2": "4 Mo (2 at 2.69 and 2 at 2.89 Å) and 8 Hf (2 at 2.90, 2 at 2.91 and 4 at 3.07 Å) [icosahedron]", "Ni": "9 Hf (6 at 2.57 and 3 at 3.13 Å)"}, "lowest_mixture_of_other_formulas": [{"formula": "HfMo2", "space_group": "Fd-3m", "share_of_atoms": 0.429, "formation_energy_eV_per_atom": -0.166, "structure_is_from": "the Materials Project"}, {"formula": "Hf", "share_of_atoms": 0.429}, {"formula": "HfNi", "space_group": "Cmcm", "share_of_atoms": 0.143, "formation_energy_eV_per_atom": -0.5, "structure_is_from": "the Materials Project"}], "energy_above_that_mixture_meV_per_atom": -39}, "structure": {"cell": {"a": 8.668, "c": 8.41}, "sites": [["Hf", "6h", 0.542, 0.084, 0.25], ["Hf", "12k", 0.2006, 0.4012, 0.0575], ["Mo", "2a", 0, 0, 0], ["Mo", "6h", 0.8888, 0.7776, 0.25], ["Ni", "2c", "1/3", "2/3", 0.25]], "relaxed_in": "r²SCAN", "before_relaxation": {"source": "a calculated one from the Materials Project", "space_group": "P6_3/mmc", "cell": {"a": 8.713, "c": 8.419}, "sites": [["Hf", "6h", 0.5417, 0.0834, 0.25], ["Hf", "12k", 0.1999, 0.3998, 0.0572], ["Mo", "2a", 0, 0, 0], ["Mo", "6h", 0.8884, 0.7768, 0.25], ["Ni", "2c", "1/3", "2/3", 0.25]]}}, "notes_on_the_results": {"notes": ["The relaxed crystal is itself among the listed phases, one from the Materials Project, and the Materials Project or the COD lists a sample in its space group.", "No lower state came from starting with parallel or opposed spins."]}, "run_times": {"relaxation_and_ground_state": ["The learned potential PET-OMat, first guess at the structure, which DFT may not use (28 atoms): 9 s on 4 vCPUs (AMD EPYC).", "r²SCAN single point, 2 runs (28 atoms): 37 s (80 k-points, light settings) and 51 s (3×3×3 k-mesh, spin-polarised) on 4 vCPUs (AMD EPYC).", "r²SCAN single point, 19 runs: from 21 s (28 atoms, 80 k-points, spin-polarised, light settings) to 1.9 min (56 atoms, 40 k-points, spin-polarised, light settings) on 16 vCPUs (AMD EPYC), summing to 13 min.", "r²SCAN relaxation (28 atoms, 5×5×5 k-mesh, 5 steps): 30 s on 16 vCPUs (AMD EPYC).", "r²SCAN single point with band energies (28 atoms, 5×5×5 k-mesh, bands at 58 k-points): 50 s on 16 vCPUs (AMD EPYC).", "r²SCAN single point with density of states (28 atoms, 4×4×4 k-mesh, 8×8×8 k-mesh for the density of states): 37 s on 16 vCPUs (AMD EPYC).", "r²SCAN+SOC single point with density of states (28 atoms, 4×4×4 k-mesh, 8×8×8 k-mesh for the density of states): 2.4 min on 16 vCPUs (Intel Xeon).", "Together these used 4.7 vCPU-hours."]}}